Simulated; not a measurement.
{"formula": "SnV5(PO4)6", "space_group": "P1", "property": "magnetic moments under pressure", "method": {"name": "r²SCAN+U (U = 1 eV on V), from cells of slightly less and more volume with the shape and atoms relaxed, at 0 K", "program": "dft", "known_error": "In our tests of r²SCAN on three strongly magnetic metals, the net moment's fall with pressure was within 12% of the measured one in two of them, but three times too small in YFe₂, and in 29 crystals whose d ln m/d ln V was 1 or more, another meta-GGA found no magnetic order in half, and typically differed by a factor of two in the rest."}, "notes": ["The values leave out spin–orbit coupling.", "The remaining notes are on the crystal's structure and ground state.", "r²SCAN+U can choose the wrong magnetic order, or give one to a crystal that really has none.", "With a U, an order of the d orbitals can distort a crystal far more than it really does."], "caution": "Some of these results are doubtful; see the notes after them.", "values": {"log_moment_slope_with_log_volume": 0.22, "hydrostatic_bulk_modulus_GPa": 150}, "structure": {"cell": {"a": 8.462, "b": 8.473, "c": 8.501, "alpha": 60.76, "beta": 60.96, "gamma": 60.88}, "sites": [["Sn", "1a", 0, 0, 0], ["V", "1a", 0.1476, 0.1465, 0.147], ["V", "1a", 0.2872, 0.2821, 0.288], ["V", "1a", 0.4992, 0.5007, 0.5006], ["V", "1a", 0.6453, 0.6418, 0.644], ["V", "1a", 0.7888, 0.782, 0.7844], ["P", "1a", 0.1006, 0.6821, 0.3943], ["P", "1a", 0.1941, 0.5965, 0.891], ["P", "1a", 0.3971, 0.0987, 0.6852], ["P", "1a", 0.5988, 0.8888, 0.1922], ["P", "1a", 0.6858, 0.3951, 0.0998], ["P", "1a", 0.8894, 0.1886, 0.5959], ["O", "1a", 0.0372, 0.6459, 0.8216], ["O", "1a", 0.0492, 0.203, 0.4005], ["O", "1a", 0.0879, 0.8852, 0.2364], ["O", "1a", 0.1421, 0.5313, 0.3212], ["O", "1a", 0.1615, 0.7495, 0.9595], ["O", "1a", 0.2067, 0.3993, 0.0501], ["O", "1a", 0.2377, 0.0847, 0.887], ["O", "1a", 0.253, 0.6422, 0.4662], ["O", "1a", 0.3213, 0.1405, 0.5359], ["O", "1a", 0.3942, 0.5817, 0.7344], ["O", "1a", 0.4018, 0.0496, 0.2088], ["O", "1a", 0.4641, 0.2536, 0.6469], ["O", "1a", 0.5366, 0.3231, 0.1361], ["O", "1a", 0.5528, 0.8983, 0.7024], ["O", "1a", 0.5806, 0.7303, 0.3916], ["O", "1a", 0.6469, 0.4622, 0.2532], ["O", "1a", 0.6465, 0.8269, 0.0327], ["O", "1a", 0.7065, 0.5521, 0.8985], ["O", "1a", 0.7318, 0.3881, 0.5819], ["O", "1a", 0.7527, 0.9536, 0.1658], ["O", "1a", 0.8235, 0.0307, 0.6413], ["O", "1a", 0.8898, 0.2363, 0.0831], ["O", "1a", 0.8997, 0.699, 0.5488], ["O", "1a", 0.9573, 0.1544, 0.7505]], "relaxed_in": "r²SCAN+U (U = 1 eV on V)", "starting_structure": "a calculated one from the Materials Project"}, "ground_state": {"method": "r²SCAN+U", "program": "dft", "energy_above_hull_meV_per_atom": 48, "magnetic_order": "ferrimagnetic", "kind_of_order_is_decided_in_this_method": false}, "notes_on_the_results": {"notes": ["With 2% less and more volume (steps of 0.02 in ln V), and the shape and atoms relaxed, in the same magnetic order, the pressure changes by +3.14 and −2.86 GPa, which is a bulk modulus of 150 GPa. Each 1% of volume changes a by 0.39%, b by 0.39% and c by 0.38%, and the angles too.", "The integral of the spin density's size, which is 0.32 μB per atom, changes by −0.42% when squeezed and by +0.45% when stretched, so d ln m/d ln V is 0.22. The net moment doesn't change.", "Its elastic constants didn't settle whether the structure is mechanically stable, and these results are for it with its symmetry kept.", "The remaining notes are on the crystal's structure and ground state.", "The crystal's structure is within 0.1 Å of space group R3.", "The crystal's relaxation began in space group R3 with 36 atoms in the primitive cell, and didn't keep that symmetry.", "The magnetic order is undecided, since the lowest states are too close to rank with confidence.", "The ground state's Fermi level lies about 0.1 eV below a gap of about 1.2 eV, with 1 hole between them for every 36 atoms.", "The crystal comes out as a metal with its U, which suits insulators: a U favours moments, and an order of charges or orbitals that would open a gap can be missed."]}, "run_times": {"this_property": ["r²SCAN+U relaxation in a fixed cell, 11 runs (36 atoms, 6×6×6 k-mesh, spin-polarised): from 4.5 min (1 step) to 24 min (13 steps) on 16 vCPUs (AMD EPYC), summing to 2.1 h."]}}